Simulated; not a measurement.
{"formula": "Ti5S8", "space_group": "C2/m", "property": "Bader charges", "method": {"name": "r²SCAN, with Bader's analysis of the density", "program": "our DFT code", "known_error": "In our tests on over 100 crystals, our DFT code's and VASP's mean charges of an element differed by 0.01 e in the median, and by about 0.3 e at most, in perchlorates, where our DFT code's match a calculation with all the electrons."}, "notes": ["Sites are numbered by element in the order of the structure's list, and are given only where an element's atoms differ by 0.05 e or more.", "A Bader charge is not an oxidation state: in a salt it's usually smaller, and in an alloy it also counts how the atoms share the space.", "Our own script averages the atoms' charges, and gives any maximum of the density on a bond between two like atoms of a non-metal or metalloid to those atoms.", "Electrons between the atoms, as in an electride, count as an atom's unless the density has a maximum there."], "caution": "The crystal's structure or ground state is in some doubt; see the notes after the results.", "structure": {"cell": {"a": 11.538, "b": 6.882, "c": 8.232, "beta": 133.81}, "sites": [["Ti", "2a", 0, 0, 0], ["Ti", "4h", 0, 0.2644, 0.5], ["Ti", "4i", 0.2559, 0, 0.0108], ["S", "4i", 0.0352, 0, 0.3304], ["S", "4i", 0.4587, 0, 0.6671], ["S", "8j", 0.2082, 0.2491, 0.1697]], "relaxed_in": "r²SCAN", "starting_structure": "a calculated one from the Materials Project"}, "values": {"mean_charges_e": {"Ti": 1.73, "S": -1.08}, "charges_of_unlike_sites_e": {"Ti1": 1.69, "Ti2": 1.76, "Ti3": 1.72, "S1": -1.12, "S2": -1.0, "S3": -1.11}, "mean_basin_volumes_Å3": {"Ti": 9.1, "S": 23.8}}, "ground_state": {"method": "r²SCAN", "program": "our DFT code", "energy_above_hull_meV_per_atom": 2, "magnetic_order": "antiferromagnetic", "kind_of_order_is_decided_in_this_method": false}, "notes_on_the_results": {"notes": ["The remaining notes are on the crystal's structure and ground state.", "Learned potentials relaxed some other structures of this formula and put them higher, and DFT didn't calculate them, so one may still be lower.", "The magnetic order is undecided, since the lowest states are too close to rank with confidence. Only some starts reach its moments, and DFT often gives such a metal moments that the real one lacks, so this one's may not be real."]}, "run_times": {"this_property": ["Our DFT code, r²SCAN single point with Bader charges (26 atoms, 180 k-points, spin-polarised): 75 s on 16 vCPUs (AMD EPYC)."]}}